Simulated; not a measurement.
{"formula": "RuSi", "space_group": "P2_13", "property": "point defect", "of": {"defect": "interstitial H"}, "method": {"name": "HSE06 supercell at one k-point, with the atoms relaxed from where r²SCAN left them after a search in PBEsol, and corrected for its size, with r²SCAN's changes of energy in a larger supercell of 160 atoms", "program": "VASP 6.6.1, with our DFT code for the band gap and the permittivities, our DFT code for the step to the valence-band top and the gap's change on relaxing, and pydefect 0.10.1 for the correction", "known_error": "Hydrogen's levels were 0.09 eV from measured ones on average in eight semiconductors; those tests had no larger supercell and no relaxation in the hybrid. Any check of this hybrid's levels against measurement, here or in the notes, used r²SCAN's step from the supercell's highest filled level to the valence-band top. None was repeated with the hybrid's own step, which is used here. That step is calculated in our DFT code, and is taken to be the same in VASP."}, "notes": ["Charges from +1 to −1 were calculated, in a supercell of 72 atoms whose images lie 10.5 Å apart. There, at one mean-value k-point, away from Γ, VASP relaxed 18 defect structures with PBEsol, and then, with r²SCAN, the best at each charge that the defect held. A relaxation stops, often at its first step in the second functional, once it is predicted to gain under 4 meV more in the first or 8 meV in the second, and that gain is counted. One that runs out of steps may have up to 50 meV left. The size correction (after Kumagai and Oba) uses a static permittivity of 46, from our DFT code's perturbation theory with r²SCAN. That functional gives this crystal a direct gap of only 0.40 eV, so the permittivity is a rough one, from a coarse k-mesh that avoids the points of high symmetry.", "Only the nearest neighbours are listed, so longer bonds may be left out.", "The remaining notes are on the crystal's structure and ground state.", "In an intermetallic compound, boride, carbide or silicide of a transition metal, the gap in r²SCAN can be too wide as well as too narrow."], "caution": "Some of these results are doubtful; see the notes after them.", "structure": {"cell": {"a": 4.705}, "sites": [["Ru", "4a", 0.1207, 0.1207, 0.1207], ["Si", "4a", 0.4125, 0.4125, 0.4125]], "relaxed_in": "r²SCAN", "starting_structure": "a calculated one from the Materials Project"}, "values": {"host_band_gap_eV": 0.74, "stable_charges": [1, 0], "transition_levels": [{"charges": "+1/0", "above_valence_band_eV": null, "below_conduction_band_eV": null}]}, "ground_state": {"method": "r²SCAN", "program": "our DFT code", "energy_above_hull_meV_per_atom": 0, "magnetic_order": "none"}, "notes_on_the_results": {"notes": ["VASP then relaxed the perfect cell and two of the defect's structures in HSE06, on the same lattice. The perfect cell's atoms moved by up to 0.02 Å, which gained 0.06 eV, and the defect's structures were given the same moves beforehand. The valence-band top is the perfect cell's highest level, moved by HSE06's own step from its k-point to the true top, and the gap of 0.7 eV is HSE06's by our DFT code. The step from the perfect cell's highest filled level to the valence-band top is 0.15 eV, by two HSE06 runs in our DFT code: the relaxed perfect supercell at its one k-point, and the crystal's own cell on a k-mesh, with its atoms given that part of the supercell's moves which keeps the crystal's symmetry. Having only one k-point shifts that level, usually downwards through the exact exchange, and counting the step from it cancels that error.", "A carrier is widely spread in the hybrid. In so small a cell its exchange with itself and the size correction then make its level too deep, so that isn't settled.", "With r²SCAN, VASP also relaxed the states that are stable or nearly so in a larger supercell, of 160 atoms whose images lie 14.1 Å apart, and corrected them likewise. That changed their energies by −0.01 eV at +1. HSE06 wasn't run in that cell, and its energies at those charges are given the same changes.", "As the Fermi level rises through the gap, the defect's charge goes from +1 to 0. (+1/0) isn't settled, and came out 0.55 eV above the valence-band top and 0.20 eV below the conduction-band bottom. No negative state was found to be stable in the gap.", "Counting from the valence-band top, the study from r²SCAN's energies, in the same gap, has (+1/0) not settled.", "At a charge of +1, it has 3 Ru at 1.81 Å and 3 Si at 2.17 Å. At a charge of 0, with one unpaired electron, it has 3 Ru at 1.81 Å and 3 Si at 2.18 Å.", "The defect's own relaxation in HSE06 gained 0.01 eV at +1 and 0.02 eV at 0. At a charge of 0 a carrier has a wide orbital, which in so small a cell gains up to 0.14 eV too much by exchange with itself, so it may be bound that much less.", "From H₂ gas at 1000 K and 1 bar, whatever else that would form, H⁺ costs 1.13 eV with the Fermi level at the valence-band top.", "The following capture's numbers are only for information, and aren't settled, since its level isn't. At a charge of 0 the defect can capture a hole from the valence-band top, which frees 0.55 eV. The atoms then move, and give 0.04 eV to phonons, so the emission peaks at 0.51 eV. Of that relaxation, 0.02 eV is the correction for the cell's size, mostly for the ions' polarisation beyond it. The motion and its forces are only those within the cell. They relax too little within the cell for the phonons' energy to be told from noise, but by a classical estimate the band is 0.11 eV wide at half its height at 300 K. As it came, that energy is 53 meV, for a Huang–Rhys factor of 0.8, which is only for information. The two states' parabolas cross 1.5 eV up, which is the classical barrier to capture without light. Any error in HSE06's gap passes into these energies."]}, "run_times": {"this_property": ["Our DFT code, r²SCAN single point (8 atoms, 5×5×5 k-mesh): 2 s on 4 vCPUs (AMD EPYC).", "Our DFT code, HSE06 single point with band energies, 3 runs (8 atoms, 128 k-points): from 31 s (bands at 3 k-points) to 77 s (bands at 10 k-points) on 16 vCPUs (AMD EPYC), summing to 3.0 min.", "Our DFT code, r²SCAN single point with band energies (8 atoms, 250 k-points, bands at 4 k-points): 3 s on 4 vCPUs (AMD EPYC).", "Our DFT code, r²SCAN DFPT permittivity and Born charges with their ground state (8 atoms, 5×5×5 k-mesh): 69 s on 4 vCPUs (AMD EPYC).", "Our DFT code, r²SCAN DFPT Γ-point phonons with their ground state (8 atoms, 5×5×5 k-mesh): 4.8 min on 4 vCPUs (AMD EPYC).", "pydefect, finite-size charge corrections, 22 runs: 2 to 3 s each on 4 vCPUs (AMD EPYC), summing to 49 s.", "Our DFT code, HSE06 single point of the perfect supercell for the step to the valence-band top (72 atoms, 1 k-point): 27 s on 16 vCPUs (Intel Xeon).", "Our DFT code, HSE06 single point with band edges, on the relaxed atoms, for the step to the valence-band top (8 atoms, 216 k-points): 13 s on 16 vCPUs (Intel Xeon).", "Our DFT code, HSE06 single point with band edges for the step to the valence-band top (8 atoms, 216 k-points): 58 s on 16 vCPUs (Intel Xeon).", "Its runs, timed or not, include those on the perfect crystal, and the semilocal search for the defect's structures."]}}